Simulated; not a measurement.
{"formula": "ZnGa2O4", "space_group": "Imma", "property": "spin–orbit splittings at the band edges", "method": {"name": "r²SCAN with spin–orbit coupling", "program": "dft", "known_error": "In our tests on 11 semiconductors with no atom heavier than tellurium, r²SCAN's split-off energies were typically 5% under the measured ones (in Carrier and Wei, arXiv:cond-mat/0403409), while its gaps are usually too narrow, and its spin splittings have had only one test against measurement (Sakano et al., arXiv:1205.3005)."}, "notes": ["The bands, and so the gap, were made self-consistent with spin–orbit coupling, with no atom moved.", "The crystal has an inversion, which with time reversal keeps every level twofold, so no band's spins are split.", "The remaining notes are on the crystal's structure and ground state.", "The gap of an oxide of Zn, Cd, In or tetravalent Sn in r²SCAN is often half the real one."], "structure": {"cell": {"a": 5.811, "b": 5.934, "c": 8.328}, "sites": [["Zn", "4c", 0.25, 0.25, 0.25], ["Ga", "4a", 0, 0, 0], ["Ga", "4e", 0, 0.25, 0.6347], ["O", "8h", 0, 0.005, 0.2354], ["O", "8i", 0.2352, 0.25, 0.9979]], "relaxed_in": "r²SCAN", "starting_structure": "a guess, made by putting other elements into another crystal's structure, and relaxing or resizing it with learned potentials"}, "values": {"r²SCAN_gap_without_the_coupling_eV": 2.08, "r²SCAN_gap_with_the_coupling_eV": 2.08, "valence_top_at": "Γ", "conduction_bottom_at": "Γ", "valence_spin_splitting_meV": 0, "valence_spin_splitting_coefficient_α_eV_Å": 0, "conduction_spin_splitting_meV": 0, "conduction_spin_splitting_coefficient_α_eV_Å": 0}, "ground_state": {"method": "r²SCAN", "program": "dft", "energy_above_hull_meV_per_atom": 57, "magnetic_order": "none"}, "notes_on_the_results": {"notes": ["Without the coupling, neither edge is a threefold level that lies clear of the other bands, so no split-off energy is given.", "The remaining notes are on the crystal's structure and ground state.", "The crystal lies 57 meV per atom above another structure of this formula, one from the Materials Project in space group Fd-3m."]}, "run_times": {"this_property": ["r²SCAN+SOC single point with band energies (14 atoms, 4×4×4 k-mesh, with a search for the band edges over many further k-points): 8 s on 16 vCPUs (AMD EPYC)."]}}